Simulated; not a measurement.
{"formula": "YMgNi4Sn2", "space_group": "R-3m", "property": "orbital make-up of the electronic states", "method": {"name": "r²SCAN, with Löwdin's projections of the states", "program": "our DFT code", "known_error": "In our tests on 61 crystals, our DFT code and VASP agreed within 0.05 eV on a centre and 1 point on a share nine times in ten, but another choice of orbitals often changes a share by 10 to 60% of itself, and typically moves a centre by 0.1 eV, or by 0.3 for an early metal's d and 0.7 for a metal's p."}, "notes": ["Our DFT code projects the states on free atoms' orbitals, made orthogonal by Löwdin's method, and our own script averages over energy, so counts and shares are approximate.", "A shell's centre is the mean energy of the middle 80% of its filled states, over all its element's atoms, and its marks are the means around their 10% and 90% points. Its count includes its share of the bonds, so a formally empty shell has one too.", "Energies are from the Fermi level, and states are counted down to −12 eV, or −17 for Y 4d, Sn 5s and Sn 5p. A shell may have gaps between its marks, so its centre is a mean and needn't be a level. Weight in a distant band can pull a mark far out, and the centre too.", "Densities of states are of both spins, and are converged to about 5%, except beside narrow peaks and in dips. Those at the Fermi level are averaged over about 0.1 eV, so beside a steep edge they take in its tail.", "The rest of the states lies in shells that aren't named, such as most elements' outer s, or in no orbital, as between the atoms. Most metals' empty p shells aren't projected on, so their neighbours' counts and shares take in part of that weight.", "The d shell of Y is wide enough to take in part of the neighbours' states, so its weight in the filled states and at the Fermi level can be too high.", "These states are calculated without spin–orbit coupling, which would split Sn 5p."], "values": {"filled_shells": {"Y 4d": {"electrons_per_atom": 2.2, "centre_eV": -2.4, "lower_mark_eV": -6.5, "upper_mark_eV": -0.3}, "Ni 3d": {"electrons_per_atom": 9.0, "centre_eV": -1.78, "lower_mark_eV": -3.0, "upper_mark_eV": -0.9}, "Sn 5s": {"electrons_per_atom": 1.4, "centre_eV": -8.43, "lower_mark_eV": -9.8, "upper_mark_eV": -4.4}, "Sn 5p": {"electrons_per_atom": 3.3, "centre_eV": -3.69, "lower_mark_eV": -5.7, "upper_mark_eV": -1.0}}, "states_at_the_fermi_level_per_eV_per_atom": 0.61, "mean_states_per_eV_per_atom_in_ranges_from_the_fermi_level": {"−1.5 to 0 eV": 1.25, "−0.3 to 0 eV": 0.63, "0 to 0.3 eV": 0.56, "0 to 1.5 eV": 0.4}, "shares_at_the_fermi_level_percent": {"Ni 3d": 53, "Sn 5p": 18, "Y 4d": 16, "Sn 5s": 2, "the rest": 12}, "states_at_the_fermi_level_per_eV_per_atom_of_its_element": {"Y 4d": 0.77, "Ni 3d": 0.65, "Sn 5s": 0.041, "Sn 5p": 0.44}}, "structure": {"cell": {"a": 4.309, "c": 23.898}, "sites": [["Y", "3a", 0, 0, 0], ["Mg", "3b", 0, 0, 0.5], ["Ni", "6c", 0, 0, 0.1277], ["Ni", "6c", 0, 0, 0.3975], ["Sn", "6c", 0, 0, 0.2435]], "relaxed_in": "r²SCAN", "starting_structure": "a calculated one from the Alexandria database"}, "ground_state": {"method": "r²SCAN", "program": "our DFT code", "energy_above_hull_meV_per_atom": 80, "magnetic_order": "none"}, "notes_on_the_results": {"notes": ["Within 1.5 eV of the Fermi level the density of states, per eV and atom and averaged over about 0.1 eV, is highest (3.69) at the lower end of that range. Within 1.5 eV of the Fermi level it is lowest (0.20) at +1.15 eV."]}, "run_times": {"this_property": ["Our DFT code, r²SCAN single point with density of states (8 atoms, 10×10×10 k-mesh, 18×18×18 k-mesh for the density of states): 31 s on 16 vCPUs (AMD EPYC)."]}}